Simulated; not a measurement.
{"formula": "BaGdCuTeSe2", "space_group": "Cmcm", "property": "refractive index and optical absorption", "method": {"name": "r²SCAN+rVV10 by independent particles, moved to HSE06's gap, without excitons, local fields, phonons or spin–orbit coupling", "program": "dft", "known_error": "We have no test on magnets, and in our tests on 54 other crystals with direct gaps over 1.2 eV, it missed the refractive index measured below the gap by 3% on average."}, "notes": ["In a magnet one shift for all transitions is crude, and those within an ion's own shell, which colour many such crystals, are missing. If p, d or f levels of Te form a band edge, spin–orbit coupling mixes them, which can brighten a weak or forbidden transition, though not one that parity forbids, and can shrink the spread between polarisations. r²SCAN+rVV10 misplaces the f levels of Gd, so the transitions from or to them are unreliable.", "Spin–orbit coupling, which is left out, narrows the band gap by an estimated 0.09 eV, and may move the onsets by as much.", "The onsets share the error of HSE06's gap. In our tests on 80 compounds of Cu or Ag, HSE06 missed the measured gap by 0.35 eV on average, and was usually too narrow.", "The remaining notes are on the crystal's structure and ground state.", "Without spin–orbit coupling, a narrow gap in r²SCAN+rVV10 of a compound of Sb, Te, Hg or Tl can be too wide as well as too narrow.", "r²SCAN+rVV10 can choose the wrong magnetic order, or give one to a crystal that really has none."], "caution": "Some of these results are doubtful; see the notes after them.", "structure": {"cell": {"a": 4.234, "b": 14.369, "c": 11.212}, "sites": [["Ba", "4c", 0, 0.2319, 0.25], ["Gd", "4a", 0, 0, 0], ["Cu", "4c", 0, 0.5288, 0.25], ["Te", "4c", 0, 0.9192, 0.25], ["Se", "8f", 0, 0.3725, 0.5701]], "relaxed_in": "r²SCAN+rVV10", "starting_structure": "a calculated one from the Open Quantum Materials Database"}, "values": {"refractive_index_at_long_wavelengths": 2.63, "electronic_permittivity": 6.93, "refractive_index_at_589_nm": 2.92, "refractive_index_at_589_nm_by_polarisation": {"along a": 2.95, "along b": 2.83, "along c": 2.99}, "birefringence_at_long_wavelengths": 0.118, "birefringence_at_589_nm": 0.16, "abbe_number": null, "onset_of_direct_absorption_at_1_per_μm_eV": 2.26, "onset_above_band_gap_eV": 0.78, "onset_of_direct_absorption_at_10_per_μm_eV": 3.07, "direct_absorption_at_589_nm_per_μm": 0.35, "efficiency_of_an_ideal_solar_cell_0.5_μm_thick_by_direct_absorption_percent": 12.5}, "ground_state": {"method": "r²SCAN+rVV10", "program": "dft", "energy_above_hull_meV_per_atom": 31, "magnetic_order": "antiferromagnetic"}, "notes_on_the_results": {"notes": ["Every transition is moved up by 0.49 eV, which makes the least direct gap 1.68 eV, as in HSE06. The band gap in HSE06 is 1.48 eV, and without phonons nothing is absorbed between the two.", "The transition across r²SCAN+rVV10's least direct gap is weak: its Kane energy 2|p|²/m is 0.05 eV, as a mean over polarisations (0.15 along a, 0.00 along b and 0.00 along c). The first transition at that point whose mean Kane energy is 1 eV or more lies 1.69 eV higher.", "Direct absorption that is under 1 per μm, but can still matter in a thick piece, begins at the least direct gap of 1.68 eV.", "Some polarisation reaches 1 per μm at 2.15 eV, and at 2.48 eV all of them do, a spread of 0.34 eV. By axis, it is first reached at 2.15 eV along a, 2.26 eV along b and 2.48 eV along c.", "Up to 9 eV, the mean ε₂, smoothed by 0.1 eV, has peaks of 10 at 3.9 eV and 8.3 at 6.8 eV.", "Light of 589 nm lies above the direct gap, so the index there is the real part of a complex one, which we haven't tested and which can change fast with the wavelength. The mean index rises by 0.2653 from 656 to 486 nm, for an Abbe number of 7.3, which doesn't count, since the crystal absorbs at or near those wavelengths.", "Sunlight (AM1.5G) offers 29.7 mA/cm² above the band gap of 1.48 eV, of which a film 500 nm thick on a mirror, with no reflection at its front, absorbs 11.8 by direct transitions. With only the radiative loss of a perfect absorber with that gap, a film's efficiency would be 12.5%."]}, "run_times": {"this_property": ["HSE06 single point with band energies (24 atoms, 12 k-points, bands at 3 k-points, spin-polarised): 1.9 min on 32 vCPUs (Intel Xeon).", "PBEsol+U single point (24 atoms, 4 k-points, spin-polarised): 37 s on 4 vCPUs (Intel Xeon).", "HSE06 single point (24 atoms, 12 k-points, spin-polarised): 81 s on 32 vCPUs (Intel Xeon).", "r²SCAN+rVV10 single point with independent-particle optics (24 atoms, 72 k-points, 379 bands, k·p interpolation between the k-points, spin-polarised): 9.7 min on 16 vCPUs (Intel Xeon).", "r²SCAN+rVV10 single point with independent-particle optics (24 atoms, 72 k-points, 1 k-point for the optics, 106 empty bands, spin-polarised): 4.1 min on 16 vCPUs (Intel Xeon).", "Together these used 5.4 vCPU-hours."]}}